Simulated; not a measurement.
{"formula": "Fr2WF6", "space_group": "I4/mmm", "property": "effective masses", "method": {"name": "r²SCAN+U without spin–orbit coupling or phonons, as the bare bands' conductivity masses, averaged over each edge's carriers at 300 K", "program": "The DFT code and BoltzTraP2 26.3.1"}, "notes": ["A carrier's mass is the harmonic mean over directions.", "The distance to the next band is the least at one k-point, among the states within 0.1 eV of the edge.", "A density-of-states mass is that of one band with both spins which would hold as many carriers.", "Spin–orbit coupling on its heavy atoms can change the masses markedly.", "The moments are held in their order, which a real crystal may have lost at 300 K. Another order, even of nearly the same energy, can halve or double a heavy mass.", "Values are capped at 50 mₑ. A heavier mass is only rough, and the interpolation's noise can make it far too light.", "These masses can depend strongly on the U, and with the same U two codes differed by a quarter in one of our tests. Real carriers in such a crystal may hop as small polarons, which are left out.", "Coordinates of k are in the reciprocal axes of the conventional cell.", "The remaining notes are on the crystal's structure and ground state.", "Nearly all the compounds of Fr from which the hull is built are copies of like elements' compounds, so a missing competing phase is likelier than usual.", "The gap in r²SCAN+U may be too narrow, but a U on Mo or W can also open a gap in a crystal that is really a metal.", "The magnetic orders were compared without spin–orbit coupling, which is strong on W, and can change which is lowest.", "r²SCAN+U can choose the wrong magnetic order, or give one to a crystal that really has none.", "With a U, an order of the d orbitals can distort a crystal far more than it really does."], "caution": "Some of these results are doubtful; see the notes after them.", "structure": {"cell": {"a": 6.45, "c": 9.752}, "sites": [["Fr", "4d", 0, 0.5, 0.25], ["W", "2a", 0, 0, 0], ["F", "4e", 0, 0, 0.2082], ["F", "8h", 0.2144, 0.2144, 0]], "relaxed_in": "r²SCAN+U (U = 3 eV on W)", "starting_structure": "a guess, made by putting other elements into another crystal's structure, with its cell estimated from like compounds, by learned potentials and a fit to DFT's volumes"}, "values": {"electron_mass_mₑ": 20, "electron_masses_by_direction_mₑ": {"in the ab plane": 14, "along c": "over 50"}, "electron_density_of_states_mass_mₑ": 8.7, "effective_density_of_conduction_states_at_300_K_per_cm3": 6.4e+20, "conduction_bottom_at": "zone-boundary point k = (0, 0, 1)", "distance_to_the_next_conduction_band_of_its_spin_eV": 1.45, "distance_to_the_conduction_bottom_of_the_other_spin_eV": 1.01, "hole_mass_mₑ": "over 50", "hole_masses_by_direction_mₑ": {"in the ab plane": "over 50", "along c": "over 50"}, "hole_density_of_states_mass_mₑ": 30, "effective_density_of_valence_states_at_300_K_per_cm3": 4.1e+21, "valence_top_at": "zone-boundary point k = (0.5, 0.5, 0)", "distance_to_the_next_valence_band_of_its_spin_eV": 0.0, "distance_to_the_valence_top_of_the_other_spin_eV": "over 3"}, "ground_state": {"method": "r²SCAN+U", "program": "dft", "energy_above_hull_meV_per_atom": 0, "magnetic_order": "ferromagnetic", "kind_of_order_is_decided_in_this_method": false}, "notes_on_the_results": {"notes": ["Electrons, whose edge lies at the zone-boundary point k = (0, 0, 1): 14.1 mₑ in the ab plane and 140 along c, with a harmonic mean of 20.1. Their density-of-states mass, that of one band with both spins which would hold as many carriers as all their valleys do, is 8.71 mₑ. At the edge's own wavevector, the next band of its spin lies 3.11 eV higher. Among the states within 0.1 eV of the edge, that vertical distance falls to about 1.45 eV. The other spin's edge lies about 1.01 eV higher.", "The valence band comes within 0.02 eV of its top at the zone-boundary point k = (0, 0, 1) too.", "Holes, whose edge lies at the zone-boundary point k = (0.5, 0.5, 0): 85 mₑ in the ab plane and 54 along c, with a harmonic mean of 71. Their band comes within 0.02 eV of that edge at the zone-boundary point k = (0, 0, 1), where the gap counts as direct. Their density-of-states mass, that of one band with both spins which would hold as many carriers as all their valleys do, is 29.7 mₑ. At the edge's own wavevector, the next band of its spin lies 0.10 eV lower. Among the states within 0.1 eV of the edge, that vertical distance falls to zero. The other spin's edge lies about 3.58 eV lower.", "The remaining notes are on the crystal's structure and ground state.", "The crystal's relaxation began in space group Fm-3m with 9 atoms in the primitive cell, and didn't keep that symmetry.", "The lowest calculated mixture of competing phases rests on the fitted energy of W, with which that metal's compounds are usually off by 0.1 eV for each of its atoms, and seldom by over 0.3. Alloys and other metal-rich compounds of W are left out in r²SCAN+U, and one of them might lower the mixture.", "The magnetic order is undecided, since the lowest states are too close to rank with confidence."], "on_the_method": {"known_error": "We have no test on magnets or on bands as narrow as its electrons' and holes', whose masses depend strongly on the functional and the U, and whose real carriers often hop as small polarons."}}, "run_times": {"this_property": ["r²SCAN+U single point with band energies, 5 runs (9 atoms, 200 k-points, spin-polarised): from 19 s (bands at 72 k-points) to 68 s (bands at 320 k-points) on 16 vCPUs, summing to 3.5 min.", "BoltzTraP2, band interpolation and Boltzmann transport (9 atoms, 3 bands, 109 irreducible k-points): 4 s on 4 vCPUs (AMD EPYC).", "Together these used 56 vCPU-minutes."]}}